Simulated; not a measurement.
{"step": "H2* → 2 H*", "face": "Mo(111)", "about": "Part of a network of reactions for the thermal atomic layer deposition of Mo on itself. The slab was cut from the crystal at rev-vdW-DF2's lattice (a = 3.149 Å), and is 9.7 Å thick, with its lowest 50% of atoms held. In rev-vdW-DF2 its surface energy is 8% above that of the lowest face that was tried, (110). In rev-vdW-DF2's tests of this slab with Cl, CO and an adatom, a finer k-mesh than the energies' moved an energy of adsorption by up to 0.03 eV (1.5%), a wider cell (where the site was the same) by 0.010 eV (0.6%), and more held layers by 0.06 eV (3.7%), where the percentages are of those energies' mean size.", "method": "Plane-wave PAW DFT in our DFT code. rev-vdW-DF2 made the structures and vibrations, from starts that learned potentials proposed, and r²SCAN+rVV10, optB88-vdW and RPBE are single points on those structures. optB88-vdW is close kin to rev-vdW-DF2, so their agreement shows little, and RPBE has no dispersion, so it binds large fragments too weakly. A star marks what is adsorbed. Each fragment is alone in its cell on a clean face, where a film that grows is crowded and rough. Energies are electronic, with no zero-point energy unless they say so. The slab is Mo84, with its lowest 42 atoms held, in a cell of 1.20 nm² by 25 Å, with a dipole correction. Its k-mesh is 2×2 shifted for structures and 3×3 shifted for energies, which are extrapolated from a Gaussian smearing of 0.2 eV. Each energy had a search for lower electronic states. rev-vdW-DF2's also tested for a magnet, and the other methods have spin only where it found one. Wavenumbers are with the slab held still, so by the reduced mass the stretch of a bond to one of its atoms is too low, by up to about half where that atom is much the lighter. Reactants and products are each at their lowest found, and apart, from runs that aren't among those timed here. For a metal complex that any cycle doses, a whole silane, H2, O2, O3 and N2O, that is only among the forms in which it lands from the gas. Free molecules and solids were relaxed in rev-vdW-DF2 too, in cells and meshes of their own, and each method has one cutoff for them and the slab. Atoms count as bonded within 1.22 times the sum of their covalent radii plus 0.1 Å, and hollows of different stacking aren't told apart.", "search": "The learned potential PET-MAD began 18 scans and 40 guesses with the bonds half made, and refined the lowest, which it also tried at 24 other places. Another learned potential climbed from 32 copies of the lowest tops. DFT tried 2 of the lowest paths, and a lower one may exist. Moves between sites and conformers are taken to be faster than the step. One calculator jumped between all these structures, which is the likely cause of any warning on its trajectory's energy.", "known_errors": ["Against 15 barriers of small molecules on Ru, Rh, Ir and NiAl, derived from measurements (three are those of functionals that match molecular beams, one of them RPBE), the mean absolute error was 0.41 eV (46% of the mean size) in rev-vdW-DF2, 0.50 (55%) in r²SCAN+rVV10, 0.35 (39%) in optB88-vdW and 0.16 (18%) in RPBE. On average rev-vdW-DF2 put the 7 from the gas 0.56 eV (77%) too low, the 5 splittings on the surface 0.29 eV (31%) too low and the 3 recombinations 0.28 eV (22%) too high. In rev-vdW-DF2, 29 differences between them of over 0.2 eV (0.87 on average) were 58% off, and 86% had the right sign. So rev-vdW-DF2 missed our pass mark (0.2 eV and 25%, with differences under 50% off and 85% right in sign). RPBE met it. Trends between faces are barely tested. No measured case had a halogen, a precursor or a large ligand, or was on Mo or a silicide.", "A random 162 steps were searched again on PET-MAD alone, about three times as hard and from another seed. In rev-vdW-DF2 its top was over 0.1 eV lower (about 14% of a typical barrier) in 24, and that much higher in 11. Only 10 of the lower ones were converged saddles that lead to the products, and those were at most 0.5 eV lower.", "As a test of the program alone, VASP made r²SCAN+rVV10 single points on the same structures for 1099 steps of smaller fragments without spin. Its barriers differed from our DFT code's by a mean 0.004 eV (0.6% of their mean size), and by at most 0.03."], "outcome": "The top is a saddle that was converged on DFT's forces, with a negative curvature along its mode. DFT relaxations from its two sides gave the structures before and after it. Those could stop at 0.05 eV/Å, so either may be a shelf and no true minimum.", "top_above_the_reactants_eV": {"rev-vdW-DF2": 0.1, "r²SCAN+rVV10": 0.07, "optB88-vdW": 0.12, "RPBE": 0.1, "range": "0.05 eV, of values near zero (0.05 eV without RPBE)"}, "top_above_the_free_molecule_eV": {"rev-vdW-DF2": -0.12, "r²SCAN+rVV10": -0.23, "optB88-vdW": -0.07, "RPBE": 0.07, "range": "0.30 eV, 245% of their mean size (0.16 eV without RPBE)", "signs": "differ, but only by RPBE's"}, "reaction_energy_eV": {"rev-vdW-DF2": -0.9, "r²SCAN+rVV10": -1.05, "optB88-vdW": -0.91, "RPBE": -0.9, "range": "0.15 eV, 16% of their mean size (0.15 eV without RPBE)", "signs": "agree"}, "rates": {"about": "By transition-state theory, at kT/h over the highest in free energy of the top and the two sides, with no tunnelling, diffusion or count of equivalent paths. Where two fragments meet, a constant is per site, and is to be multiplied by both coverages. The adsorbate's atoms vibrate harmonically on a rigid slab, with imaginary modes and those under 50 cm⁻¹ raised to that, which understates the entropy of what is loosely bound.", "°C": [200, 300, 400], "forward": {"rev-vdW-DF2_zero_point_change_to_the_top_eV": -0.09, "rev-vdW-DF2_prefactor_over_the_top_at_300_°C_per_s": "5.1e+12", "log10_rate_constant_per_s": {"rev-vdW-DF2": [12.6, 12.6, 12.7], "r²SCAN+rVV10": [12.9, 12.9, 12.9], "optB88-vdW": [12.4, 12.5, 12.5], "RPBE": [12.6, 12.6, 12.7], "range": [0.5, 0.4, 0.4], "range_without_RPBE": [0.5, 0.4, 0.4]}}, "backward": {"rev-vdW-DF2_zero_point_change_to_the_top_eV": -0.05, "rev-vdW-DF2_prefactor_over_the_top_at_300_°C_per_s": "1.2e+13", "log10_rate_constant_per_s": {"rev-vdW-DF2": [2.9, 4.7, 6.0], "r²SCAN+rVV10": [1.6, 3.6, 5.1], "optB88-vdW": [2.6, 4.5, 5.8], "RPBE": [2.9, 4.7, 6.0], "range": [1.3, 1.1, 0.9], "range_without_RPBE": [1.3, 1.1, 0.9]}}, "from_the_gas": {"about": "Of an ideal gas that is trapped at every collision, and then either leaves or takes this step, on 15 sites a nm².", "collisions_per_site_and_s_at_10_Pa": [57000.0, 52000.0, 48000.0], "log10_chance_per_collision": {"rev-vdW-DF2": [-0.2, -0.4, -0.5], "r²SCAN+rVV10": [0.0, -0.1, -0.1], "optB88-vdW": [-0.6, -0.7, -0.8], "RPBE": [-1.9, -1.8, -1.7], "range": [1.9, 1.7, 1.6], "range_without_RPBE": [0.6, 0.6, 0.7]}}}, "in_rev-vdW-DF2": {"apart": {"H2*": "H to 1 Mo (×2)", "H*": "H to 2 Mo"}, "along_the_path": {"before": {"eV_against_the_top_on_the_structures_mesh": -0.09, "parting_H1–H2_Å": 0.85, "bonded": "H to 1 Mo (×2)"}, "top": {"eV_against_the_top_on_the_structures_mesh": 0.0, "parting_H1–H2_Å": 1.21, "bonded": "H to 2 Mo; H to 1 Mo"}, "after": {"eV_against_the_top_on_the_structures_mesh": -1.0, "parting_H1–H2_Å": 2.95, "bonded": "H to 2 Mo (×2)"}}, "at_the_top": {"bonds_to_the_slab_Å": {"H1–Mo(s)": [1.86, 2.06], "H2–Mo(s)": [1.79]}, "bader_charge_e": -0.45, "bader_charges_e": {"H1": -0.21, "H2": -0.24}, "work_function_eV": {"clean": 4.27, "with_it": 4.36}, "d_band_centre_of_the_bonded_atoms_when_clean_eV": -0.15, "largest_move_of_a_slab_atom_Å": 0.12, "wavenumbers_cm-1": "793i 169 477 688 1315 1610", "structure_Å": "H1 0.00 0.00 1.03; H2 0.51 0.87 1.70; Mo(s) -0.30 -1.08 -0.69; Mo(s) 1.35 0.90 0.11"}}, "run_times": ["a search for a fragment's poses with the learned potential PET-MAD (86 atoms): 162 s on 16 vCPUs (AMD EPYC).", "a search for a step's saddles with the learned potential PET-MAD (86 atoms): 677 s on 16 vCPUs (AMD EPYC).", "rev-vdW-DF2 search for a saddle and its ends in our DFT code, with the learned potential PET-MAD choosing the steps (86 atoms): 2,169 s on 16 vCPUs (Intel Xeon).", "rev-vdW-DF2 relaxation of a slab in our DFT code (84 atoms): 71 s on 16 vCPUs (Intel Xeon).", "rev-vdW-DF2 single point on a slab in our DFT code, with a search for lower electronic states, 3 runs (84 to 86 atoms): 55 to 929 s each on 16 vCPUs (AMD EPYC, Intel Xeon).", "r²SCAN+rVV10 single point on a slab in our DFT code, with a search for lower electronic states, 2 runs (84 to 86 atoms): 183 to 615 s each on 16 vCPUs (AMD EPYC, Intel Xeon).", "optB88-vdW single point on a slab in our DFT code, with a search for lower electronic states, 2 runs (84 to 86 atoms): 81 to 99 s each on 16 vCPUs (AMD EPYC, Intel Xeon).", "RPBE single point on a slab in our DFT code, with a search for lower electronic states, 2 runs (84 to 86 atoms): 80 to 168 s each on 16 vCPUs (Intel Xeon).", "searches for saddles and their ends with a learned potential, and not DFT (86 atoms): 13 s on one shared H100.", "rev-vdW-DF2 force constants of an adsorbate by finite differences in our DFT code (86 atoms): 364 s on 16 vCPUs (Intel Xeon)."]}